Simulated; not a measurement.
{"formula": "AgS", "space_group": "P6_3/mmc", "property": "electric field gradients and quadrupole couplings", "method": {"name": "r²SCAN", "program": "dft", "known_error": "In our tests on 74 crystals, 83 quadrupole couplings of various elements lay typically 10% from the measured ones, and within 25% four times in five, though small ones can be far off."}, "notes": ["The gradients are for atoms at rest. Vzz is the tensor's principal value of largest size. A coupling is the size of eQVzz/h, for the isotope's tabulated quadrupole moment Q (Stone, IAEA, INDC(NDS)-0833, 2021). A site's number counts its element's sites in the structure's order."], "caution": "Some of these results are doubtful; see the notes after them.", "values": {"sites": {"Ag1": {"Vzz_1e21_V_per_m2": 13.7, "asymmetry": 0.0}, "Ag2": {"Vzz_1e21_V_per_m2": -1.29, "asymmetry": 0.0}, "S1": {"Vzz_1e21_V_per_m2": -1.52, "asymmetry": 0.0, "Vzz_axis": "along c (towards a neighbouring Ag)", "isotope": "33S", "quadrupole_coupling_size_MHz": 2.55, "highest_NQR_line_MHz": 1.28}, "S2": {"Vzz_1e21_V_per_m2": 20.0, "asymmetry": 0.0, "Vzz_axis": "along c (towards a neighbouring S)", "isotope": "33S", "quadrupole_coupling_size_MHz": 33.5, "highest_NQR_line_MHz": 16.8}}}, "structure": {"cell": {"a": 4.169, "c": 17.628}, "sites": [["Ag", "2c", "1/3", "2/3", 0.25], ["Ag", "4f", "1/3", "2/3", 0.6041], ["S", "2d", "1/3", "2/3", 0.75], ["S", "4e", 0, 0, 0.0585]], "relaxed_in": "r²SCAN", "starting_structure": "a guess, made by putting other elements into another crystal's structure, and relaxing or resizing it with learned potentials"}, "ground_state": {"method": "r²SCAN", "program": "dft", "energy_above_hull_meV_per_atom": 40, "magnetic_order": "none"}, "notes_on_the_results": {"notes": ["By Löwdin's projections, S1's p orbital along the axis of Vzz holds 1.72 electrons, and the two across it 1.63 each on average; S2's p orbital along the axis of Vzz holds 1.09 electrons, and the two across it 1.71 each on average. These counts move charge from anions to cations, so they compare only between sites with like neighbours, and to about 0.03 electron. In our tests such counts followed large changes of a gradient, but not always those of about 10%.", "At Ag1 and Ag2, a coarser mesh of k-points may change the gradient by up to a quarter, or by 0.04 × 10²¹ V/m² where it is small."]}, "run_times": {"this_property": ["r²SCAN single point with electric field gradients (12 atoms, 900 k-points): 9 s on 16 vCPUs (Intel Xeon).", "r²SCAN single point with electric field gradients (12 atoms, 432 k-points): 23 s on 4 vCPUs (Intel Xeon).", "r²SCAN single point (12 atoms, 432 k-points): 36 s on 4 vCPUs (Intel Xeon).", "Together these used 6.3 vCPU-minutes."]}}